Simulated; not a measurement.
{"formula": "PrMgPt", "space_group": "P-62m", "property": "optical response and colour of a metal", "method": {"name": "r²SCAN", "program": "our DFT code", "known_error": "In our tests on 21 metals, its reflectance near 633 nm missed the measured one by 4 percentage points in the median, but by 19 to 28 in copper, TiN and AuAl₂, and in an earlier test by 38 in VN."}, "notes": ["The spectrum is that of independent particles, without local fields or spin–orbit coupling. The free electrons' damping isn't calculated, but taken as 0.1 eV. The transitions between bands are smeared by 0.1 eV, and their lifetimes, which would smooth peaks and dips, are left out.", "A reflectance is a flat surface's at normal incidence, and the colour is that of its mirror reflection in daylight. They and ε are means over polarisations. The film is free-standing and has that mean ε, and the sunlight is AM1.5G. The sphere is far smaller than the wavelength, and a value for a range is a mean over photon energy. The dip is the lowest clear local minimum from 390 to 750 nm, and its place is only rough.", "The 4f electrons of Pr are held in the core, so every transition from or to them is missing.", "The lowest plasmon is taken as the first energy at which ε₁ rises through zero with an ε₂ under 2, or under 5 if that zero is sharp. The strongest peak of energy loss can lie far higher. Over 8 eV ε₁ often grazes zero, so the plasmon can be many eV wide, and another zero could have counted. Its energy hasn't been tested against measurement.", "The remaining notes are on the crystal's structure and ground state.", "Pr is calculated as trivalent, with its 4f electrons held in the core, so their moment and levels are left out. Its PAW file is pslibrary's, regenerated with an added f projector that was set by agreement with VASP.", "The ground state's values with spin–orbit coupling are our DFT code's without it, plus the changes that VASP finds in r²SCAN, since our DFT code can't add it with our PAW files that hold 4f electrons in the core."], "values": {"unscreened_plasma_energy_of_free_electrons_eV": 3.39, "least_unscreened_plasma_energy_over_polarisations_eV": 2.92, "polarisation_of_plasmon_and_onset": "along c", "lowest_plasmon_eV": 12.22, "interband_onset_eV": null, "reflectance_percent": {"450 nm": 47, "550 nm": 63, "633 nm": 59, "650 nm": 58}, "permittivity_at_633_nm": {"ε1": -4.6, "ε2": 20}, "dip_in_reflectance": {"wavelength_nm": 400, "reflectance_percent": 35}, "interband_ε2": {"0.5 eV": 76, "0.75 eV": 53, "1 eV": 38, "1.25 eV": 27, "1.5 eV": 17, "2 eV": 20, "3 eV": 7.1, "5 eV": 7.2}, "plasmonic_quality_−ε1/ε2_at_633_nm": 0.23, "colour_CIELAB": {"L*": 82, "a*": -6, "b*": 12, "C*": 14}, "sunlight_absorbed_by_an_opaque_piece_percent": 39, "daylight_through_a_10_nm_film_percent": 27, "width_of_hyperbolic_range_eV": 0.0, "absorption_of_a_small_sphere_in_water_um2_per_um3": {"400 to 700 nm": 23, "700 to 1350 nm": 6.2}, "mean_interband_ε2_from_800_to_2500_nm": 39}, "structure": {"cell": {"a": 7.602, "c": 4.132}, "sites": [["Pr", "3f", 0.4136, 0, 0], ["Mg", "3g", 0.7626, 0, 0.5], ["Pt", "1a", 0, 0, 0], ["Pt", "2d", "1/3", "2/3", 0.5]], "relaxed_in": "r²SCAN", "starting_structure": "a measured one from the Crystallography Open Database"}, "ground_state": {"method": "r²SCAN", "program": "our DFT code", "energy_above_hull_meV_per_atom": 0, "magnetic_order_without_4f_moments": "none"}, "notes_on_the_results": {"notes": ["The free electrons' plasma energy is 3.39 eV (2.9 across c and 4.2 along c). The plasmon is given for light polarised along c, where the crystal conducts best. That polarisation's ε₁ first rises through zero at 2.81 eV, but with an ε₂ of 8.0 that is too damped to count as a plasmon. The lowest zero that is sharp, or has little loss, is the plasmon at 12.22 eV.", "Up to 8 eV, the mean ε₂ of the transitions between bands has a local peak of 11 at 3.4 eV. For light polarised along c, the ε₂ of the transitions between bands is already over 1 at 0.3 eV, the lowest energy that is looked at, so no onset is given. A clear window, in which it stays under 1 just above the plasmon, is looked for only where the plasmon lies under 5 eV.", "Between 0.5 and 5 eV, a small sphere of it in water absorbs with its most prominent peak at 2.92 eV, where its cross-section for each volume is 39 μm² per μm³ and ε is −1.9 + 6.7i for the polarisation that absorbs most. By 5 eV that cross-section has risen further, to 68. The sphere's plasmon needs ε₁ near −3.5 and a small ε₂.", "From 2.82 eV to 3.03 eV, ε₁ is negative for one polarisation and positive for another. But to count as hyperbolic it has to be larger in size than ε₂ in both, and no such range is 0.05 eV wide. Within that stretch it comes nearest at 2.96 eV, where ε is −1.3 + 6.6i across c and 1.7 + 8.2i along c."]}, "run_times": {"this_property": ["Our DFT code, r²SCAN single point with independent-particle optics (9 atoms, 396 k-points, 89 empty bands): 21 min on 4 vCPUs (AMD EPYC)."]}}